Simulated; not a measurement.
{"formula": "Ru2GeSb", "space_group": "Pmc2_1", "property": "plasma frequency and Fermi velocity", "method": {"name": "r²SCAN", "program": "The DFT code and BoltzTraP2 26.3.1", "known_error": "In our tests on 28 metals, its plasma frequencies missed the measured ones by 13% in the median and were mostly too high, most of all in the magnets Fe and FeSn, at 1.7 and 2.6 times the measured."}, "notes": ["BoltzTraP2 interpolated the bands from 270 irreducible k-points. The sums over the Fermi surface are at 300 K, without spin–orbit coupling. The plasma frequency is Drude's, unscreened. All electrons are taken to have one mean free path λ, which isn't calculated. Correlations that make electrons heavier are left out."], "values": {"plasma_frequency_eV": 2.31, "rms_fermi_velocity_1e5_m_per_s": 3.47, "resistivity_times_mean_free_path_1e-16_ohm_m2": 32.2, "lowest_plasma_frequency_eV": 1.42, "highest_plasma_frequency_eV": 3.33, "resistivity_times_mean_free_path_along_best_axis_1e-16_ohm_m2": 15.8, "resistivity_times_mean_free_path_along_worst_axis_1e-16_ohm_m2": 86.6}, "structure": {"cell": {"a": 3.206, "b": 6.796, "c": 6.095}, "sites": [["Ru", "2a", 0, 0.0682, 0], ["Ru", "2b", 0.5, 0.4664, 0.0139], ["Ge", "2a", 0, 0.324, 0.7252], ["Sb", "2b", 0.5, 0.1889, 0.3207]], "relaxed_in": "r²SCAN", "starting_structure": "a calculated one from the Open Quantum Materials Database"}, "ground_state": {"method": "r²SCAN", "program": "dft", "energy_above_hull_meV_per_atom": 86, "magnetic_order": "none"}, "notes_on_the_results": {"notes": ["The plasma frequency is 3.33 eV along a, 1.72 along c and 1.42 along b, with a root mean square of 2.31. On their own k-mesh, these sums have 0.28 states per eV and atom at the Fermi level.", "The resistivity times λ is 15.8 × 10⁻¹⁶ Ω m² along a, 54.4 along c and 86.6 along b, with a harmonic mean of 32.2."]}, "run_times": {"this_property": ["r²SCAN single point with band energies (8 atoms, 360 k-points, bands at 108 k-points): 79 s on 4 vCPUs (Intel Xeon).", "r²SCAN single point with band energies, 2 runs (8 atoms, 360 k-points): 12 s (bands at 270 k-points) and 16 s (bands at 320 k-points) on 16 vCPUs (AMD EPYC).", "BoltzTraP2, band interpolation and Boltzmann transport, 2 runs (8 atoms, 6 bands): 3 s (108 irreducible k-points) and 3 s (270 irreducible k-points) on 4 vCPUs (AMD EPYC).", "Together these used 13 vCPU-minutes."]}}